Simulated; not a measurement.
{"formula": "C7H9N3O4", "space_group": "P-1", "property": "electric field gradients and quadrupole couplings", "method": {"name": "r²SCAN+rVV10", "program": "dft", "known_error": "In our tests on 74 crystals, 83 quadrupole couplings of various elements lay typically 10% from the measured ones, and within 25% four times in five, though small ones can be far off."}, "notes": ["The gradients are for atoms at rest. Vzz is the tensor's principal value of largest size. A coupling is the size of eQVzz/h, for the isotope's tabulated quadrupole moment Q (Stone, IAEA, INDC(NDS)-0833, 2021). A site's number counts its element's sites in the structure's order.", "Our tests had no ²H, and no ¹⁴N in a molecule. Where water or a CH₃, NH₃ or NH₄ group turns, a measured coupling is an average, and can be far smaller.", "The remaining notes are on the crystal's structure and ground state.", "In a crystal of molecules, the gap in r²SCAN+rVV10 was typically 35 to 45% narrower than by G₀W₀ in our tests."], "caution": "Some of these results are doubtful; see the notes after them.", "values": {"sites": {"C1": {"Vzz_1e21_V_per_m2": 2.8, "asymmetry": 0.8}, "C2": {"Vzz_1e21_V_per_m2": 2.18, "asymmetry": 0.26}, "C3": {"Vzz_1e21_V_per_m2": -3.72, "asymmetry": 0.57}, "C4": {"Vzz_1e21_V_per_m2": 3.4, "asymmetry": 0.28}, "C5": {"Vzz_1e21_V_per_m2": 3.32, "asymmetry": 0.26}, "C6": {"Vzz_1e21_V_per_m2": 2.11, "asymmetry": 0.29}, "C7": {"Vzz_1e21_V_per_m2": 2.86, "asymmetry": 0.11}, "H1": {"Vzz_1e21_V_per_m2": 2.84, "asymmetry": 0.06, "isotope": "2H", "quadrupole_coupling_size_MHz": 0.196, "highest_NQR_line_MHz": 0.15}, "H2": {"Vzz_1e21_V_per_m2": 3.51, "asymmetry": 0.19, "isotope": "2H", "quadrupole_coupling_size_MHz": 0.243, "highest_NQR_line_MHz": 0.193}, "H3": {"Vzz_1e21_V_per_m2": 3.46, "asymmetry": 0.2, "isotope": "2H", "quadrupole_coupling_size_MHz": 0.239, "highest_NQR_line_MHz": 0.191}, "H4": {"Vzz_1e21_V_per_m2": 2.91, "asymmetry": 0.03, "isotope": "2H", "quadrupole_coupling_size_MHz": 0.201, "highest_NQR_line_MHz": 0.152}, "H5": {"Vzz_1e21_V_per_m2": 1.86, "asymmetry": 0.25, "isotope": "2H", "quadrupole_coupling_size_MHz": 0.129, "highest_NQR_line_MHz": 0.104}, "H6": {"Vzz_1e21_V_per_m2": 2.95, "asymmetry": 0.03, "isotope": "2H", "quadrupole_coupling_size_MHz": 0.204, "highest_NQR_line_MHz": 0.154}, "H7": {"Vzz_1e21_V_per_m2": 3.65, "asymmetry": 0.17, "isotope": "2H", "quadrupole_coupling_size_MHz": 0.252, "highest_NQR_line_MHz": 0.2}, "H8": {"Vzz_1e21_V_per_m2": 3.14, "asymmetry": 0.22, "isotope": "2H", "quadrupole_coupling_size_MHz": 0.217, "highest_NQR_line_MHz": 0.175}, "H9": {"Vzz_1e21_V_per_m2": 2.89, "asymmetry": 0.07, "isotope": "2H", "quadrupole_coupling_size_MHz": 0.2, "highest_NQR_line_MHz": 0.153}, "O1": {"Vzz_1e21_V_per_m2": -20.9, "asymmetry": 0.85, "isotope": "17O", "quadrupole_coupling_size_MHz": 12.9, "highest_NQR_line_MHz": 3.51}, "O2": {"Vzz_1e21_V_per_m2": 13.3, "asymmetry": 0.28, "isotope": "17O", "quadrupole_coupling_size_MHz": 8.26, "highest_NQR_line_MHz": 2.44}, "O3": {"Vzz_1e21_V_per_m2": -20.8, "asymmetry": 0.89, "isotope": "17O", "quadrupole_coupling_size_MHz": 12.9, "highest_NQR_line_MHz": 3.48}, "O4": {"Vzz_1e21_V_per_m2": 12.3, "asymmetry": 0.71, "isotope": "17O", "quadrupole_coupling_size_MHz": 7.64, "highest_NQR_line_MHz": 2.12}, "N1": {"Vzz_1e21_V_per_m2": -2.5, "asymmetry": 0.41, "Vzz_axis": "at 60° to its shortest bond (to O)", "isotope": "14N", "quadrupole_coupling_size_MHz": 1.23, "highest_NQR_line_MHz": 1.05}, "N2": {"Vzz_1e21_V_per_m2": -8.74, "asymmetry": 0.21, "Vzz_axis": "at 84° to the line to its nearest atom, an H", "isotope": "14N", "quadrupole_coupling_size_MHz": 4.32, "highest_NQR_line_MHz": 3.47}, "N3": {"Vzz_1e21_V_per_m2": -7.88, "asymmetry": 0.31, "Vzz_axis": "at 90° to the line to its nearest atom, an H", "isotope": "14N", "quadrupole_coupling_size_MHz": 3.89, "highest_NQR_line_MHz": 3.22}}}, "structure": {"cell": {"a": 3.55, "b": 10.038, "c": 11.602, "alpha": 98.87, "beta": 93.16, "gamma": 98.3}, "sites": [["C", "2i", 0.0061, 0.236, 0.4605], ["C", "2i", 0.089, 0.9269, 0.716], ["C", "2i", 0.1118, 0.1697, 0.2249], ["C", "2i", 0.1395, 0.8948, 0.5991], ["C", "2i", 0.1969, 0.3345, 0.4024], ["C", "2i", 0.2504, 0.3019, 0.2856], ["C", "2i", 0.3399, 0.6893, 0.0636], ["H", "2i", 0.2064, 0.0266, 0.7645], ["H", "2i", 0.1847, 0.8253, 0.1953], ["H", "2i", 0.1622, 0.5987, 0.2024], ["H", "2i", 0.2913, 0.9698, 0.5541], ["H", "2i", 0.3235, 0.2095, 0.0812], ["H", "2i", 0.2972, 0.4363, 0.4489], ["H", "2i", 0.241, 0.8848, 0.063], ["H", "2i", 0.3577, 0.4958, 0.0917], ["H", "2i", 0.4066, 0.3766, 0.241], ["O", "2i", 0.0989, 0.3834, 0.636], ["O", "2i", 0.1658, 0.1313, 0.1132], ["O", "2i", 0.2413, 0.8158, 0.3703], ["O", "2i", 0.4589, 0.6707, 0.9627], ["N", "2i", 0.0473, 0.73, 0.4183], ["N", "2i", 0.2745, 0.8136, 0.1137], ["N", "2i", 0.2842, 0.5874, 0.1254]], "relaxed_in": "r²SCAN+rVV10", "starting_structure": "a measured one from the Crystallography Open Database"}, "ground_state": {"method": "r²SCAN+rVV10", "program": "dft", "energy_above_hull_meV_per_atom": 275, "magnetic_order": "none"}, "notes_on_the_results": {"notes": ["By Löwdin's projections, N1's p orbital along the axis of Vzz holds 1.13 electrons, and the two across it 1.06 each on average; N2's p orbital along the axis of Vzz holds 1.71 electrons, and the two across it 1.28 each on average; N3's p orbital along the axis of Vzz holds 1.68 electrons, and the two across it 1.29 each on average. These counts move charge from anions to cations, so they compare only between sites with like neighbours, and to about 0.03 electron. In our tests such counts followed large changes of a gradient, but not always those of about 10%.", "Where the asymmetry is near 1, Vzz's sign and axis say little.", "The remaining notes are on the crystal's structure and ground state.", "Its volume ends 9% smaller than in the measured structure from which it began. The calculation leaves out thermal and zero-point expansion."]}, "run_times": {"this_property": ["r²SCAN+rVV10 single point with electric field gradients (46 atoms, 126 k-points): 22 s on 16 vCPUs (AMD EPYC).", "r²SCAN+rVV10 single point (46 atoms, 126 k-points): 31 s on 16 vCPUs (AMD EPYC).", "Together these used 14 vCPU-minutes."]}}